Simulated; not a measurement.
{"formula": "TlBiS2", "space_group": "R-3m", "property": "the gap and the moments in a hybrid functional", "method": {"name": "a hybrid functional, starting from the crystal as relaxed in r²SCAN+rVV10", "program": "dft", "settings": {"hybrid": "PBE0"}, "run_in": "PBE0", "as_run": ["The DFT code calculated the crystal as relaxed in r²SCAN+rVV10, with no atom moved, in PBE0, which has 25% exact exchange at every range, with the rest of exchange and correlation from PBE."], "in_general": "Bands and any moments are made self-consistent in the hybrid from the ground state's magnetic order, with atoms held and without spin–orbit coupling. The less a crystal screens, the more exact exchange it needs. In our tests against 125 nonmagnetic solids' measured gaps, HSE06 was mostly nearer where PBE0 gave under 5 eV, which averaged 0.5 too wide. PBE0 was nearer above. Beyond 6.5 eV both fell short. The DFT code gives the levels and the moments, and our own scripts find the band edges among them.", "caveats": ["Spin–orbit coupling, which is left out, may narrow or close this gap. In our tests on 266 insulators with bismuth, pooled over methods from PBE and r²SCAN to hybrids and G₀W₀, it took 0.45 eV off the gap in the median, and up to 1.7."]}, "notes": ["The DFT code calculated the crystal as relaxed in r²SCAN+rVV10, with no atom moved, in PBE0, which has 25% exact exchange at every range, with the rest of exchange and correlation from PBE."], "values": {"band_gap_by_PBE0_in_eV": 1.4}, "structure": {"cell": {"a": 4.095, "c": 22.098}, "sites": [["Tl", "3a", 0, 0, 0], ["Bi", "3b", 0, 0, 0.5], ["S", "6c", 0, 0, 0.2376]], "relaxed_in": "r²SCAN+rVV10", "starting_structure": "a measured one from the Crystallography Open Database"}, "notes_on_the_results": {"notes": ["Band gap (PBE0): 1.40 eV, direct, at Γ. Spin–orbit coupling, which is left out, may narrow or close this gap. In our tests on 266 insulators with bismuth, pooled over methods from PBE and r²SCAN to hybrids and G₀W₀, it took 0.45 eV off the gap in the median, and up to 1.7. r²SCAN+rVV10's own gap is 0.60 eV, and direct."]}, "run_times": {"this_calculation": ["PBE0 single point (4 atoms, 196 k-points): 12 s on 16 vCPUs (Intel Xeon).", "PBE0 single point with band energies (4 atoms, 196 k-points, bands at 1 k-point): 22 s on 16 vCPUs (Intel Xeon).", "Together these used 9.1 vCPU-minutes."]}}